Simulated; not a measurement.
{"formula": "CaCu2F9", "space_group": "P321", "property": "magnetic ordering temperature, exchange couplings and magnons", "method": {"name": "r²SCAN fit to collinear orders' energies, with a classical Monte Carlo", "program": "The DFT code and UppASD 6.0.2", "known_error": "Our tests had too few crystals with such spins to give its error."}, "notes": ["These values belong to the calculated collinear order, which may well not be the real one, and another order would have others.", "The couplings are from the energies of collinear orders, with the relaxed crystal held. 12 runs were made, in cells of up to 24 atoms. The k-meshes have 60 to 144 points. The order's distortion, which is averaged out of the structure, is left out of these runs too. It lowers the calculated order, so the model can understate that order's stability and its ordering temperature.", "The Curie–Weiss temperature is much rougher than an ordering temperature, and can have the wrong sign where couplings compete.", "With the same couplings, quantum spins S would have mean-field and Curie–Weiss temperatures (S + 1)/S times as large as these classical ones.", "The remaining notes are on the crystal's structure and ground state.", "r²SCAN can choose the wrong magnetic order, or give one to a crystal that really has none."], "caution": "Some of these results are doubtful; see the notes after them.", "values": {"neel_temperature_K": null}, "structure": {"cell": {"a": 4.911, "c": 7.19}, "sites": [["Ca", "1a", 0, 0, 0], ["Cu", "2d", "1/3", "2/3", 0.3521], ["F", "3f", 0.6365, 0, 0.5], ["F", "6g", 0.0352, 0.365, 0.2032]], "relaxed_in": "r²SCAN", "starting_structure": "a calculated one, made by putting other elements into a structure from the Materials Project or the Crystallography Open Database and relaxing it with the learned potential PET-OMat"}, "ground_state": {"method": "r²SCAN", "program": "dft", "energy_above_hull_meV_per_atom": 77, "magnetic_order": "antiferromagnetic"}, "notes_on_the_results": {"notes": ["This fit gave KCuF₃ five times its measured temperature, so with spins on Cu none of the figures below is given as a value.", "They are fitted to E = −Σ J e·e over pairs of unit vectors, so a positive J favours parallel spins. There are 5 couplings, out to 7.2 Å, which take in those of longer bonds. Of the couplings, 2 are too small to tell from none, and taken as none. The fit misses the energies by 0.93 meV per spin, where those energies span 61 meV per spin. So large a misfit could hide weak couplings that matter, so the results are rough. The spins are Cu 1.5 μB, by the orders' net moments.", "The chief couplings in meV, each with the first atom's number of such neighbours and how their spins lie: Cu–Cu +15.0 (3 at 3.54 Å, 67% opposed), −6.9 (6 at 4.91 Å, 67% opposed), +5.0 (3 at 6.06 Å, parallel).", "All of one atom's couplings add up to: Cu +13.9 meV. In such a sum each counts as positive where it favours this order. In the model, parallel spins lie 2.4 meV per spin below this order, with the structure held.", "Cooled in UppASD, the model ends in a spiral or canted state, 5.0 meV per spin below this order. That gain is 41.9% of the cooled state's energy. In that state the Cu–Cu pairs at 3.54 Å that are opposed in this order have a mean cosine of +0.45, and the Cu–Cu pairs at 4.91 Å that are opposed in this order have a mean cosine of −0.20.", "In a classical Monte Carlo (UppASD) the cooled state orders at 8.4 K, against 92 K in mean field. That state isn't the collinear order that was calculated. In one direction its order has next to no stiffness, since its layers or chains are hardly coupled or since couplings cancel, and a lone layer or chain of such spins never quite orders. So the Monte Carlo's figure is only an estimate: the temperature at which the order spreads across the finite sample that was simulated, or across one of its layers. Whether and where the real crystal orders would depend on its anisotropy and on quantum fluctuations, which are left out. The Curie–Weiss temperature is +72 K for these classical spins.", "The remaining notes are on the crystal's structure and ground state.", "In its magnetic order, a distortion strains the crystal by up to 2.0% and shifts atoms by up to 0.06 Å, which is averaged out in the structure that is given.", "Without a U, the gap in r²SCAN of a compound with moments on an open d shell can be several times too narrow."]}, "run_times": {"this_property": ["r²SCAN single point, 7 runs (24 atoms, 60 k-points, spin-polarised): 13 to 30 s each on 16 vCPUs (AMD EPYC), summing to 2.2 min.", "r²SCAN single point, 5 runs (spin-polarised): from 16 s (12 atoms, 144 k-points) to 26 s (24 atoms, 72 k-points) on 4 vCPUs (AMD EPYC), summing to 1.9 min.", "UppASD, classical Heisenberg Monte Carlo temperature scan with the model's ground state (4 spins and 24 couplings per cell, supercells of some thousands of spins): 2.1 min on 16 vCPUs (Intel Xeon).", "Together these used 76 vCPU-minutes."]}}